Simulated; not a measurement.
{"material": "amorphous SiO₂/largely crystalline HfO₂ with an oxide layer of 50% Al and 50% Ca", "family": "dipole layers between amorphous silica and largely crystalline hafnia", "design": {"dopant": "Ca", "codopant": "Al", "share": 50}, "added_cations_1e14_per_cm2": {"Al": 3.63, "Ca": 3.63}, "method": "Learned potentials made this structure. NEP89 quenched the two films, and PET-MAD relaxed them, and then, with every mass set to 25 u, melted the middle of the stack at 5000 K, held it at 3200 K for 4.5 ps, cooled it to 1400 K in 9 ps and then to 100 K, and relaxed it. r²SCAN at 500 eV (PAW, Γ point, dipole correction) then relaxed it for up to 12 steps, towards 0.12 eV/Å. Atoms tagged 0 stayed where the potentials put them, and those tagged 2 moved as one body. The undoped stacks' and crystalline oxides' values were calculated beforehand in the DFT code, with the same PAW files. A threshold shift is the vacuum step of a blank, which is the same stack with a layer of HfO₂, less this stack's.", "check_against_measurements": "This method missed its check: for six elements, differences between mean shifts were 0.32 V off, where 0.25 was allowed and predicting no change gives 0.44. That supports a large change's direction, and not its size. The other quantities are unchecked. Measured with Al alone, in other stacks: +40 mV for each 10¹⁴/cm² (Suarez-Segovia et al., IEEE Electron Device Letters), and +0.12 V for 0.56 nm of its oxide (Zheng et al., IEEE Transactions on Electron Devices, 2022). No measured shift was compared for Ca.", "limits": "There is no silicon channel, gate metal or fixed charge, and the layer was put at the interface by hand. The potentials have no explicit long-range electrostatics. PET-MAD's energies favour large dipoles more than r²SCAN's do, so it probably exaggerates differences between layers. The slab's free faces can set its gap. The melt's height is fixed by an assumed volume for each oxide, which the added thickness mostly repeats.", "note": "This is one small glass. Its step scatters from glass to glass by 0.6 to 1.2 V, depending on the layer, so only the mean of many is a prediction. A state's shares are as the DFT code divides it among the atoms, and another division would give other shares.", "zero_of_the_shifts": "The blank only adds HfO₂ to HfO₂, which should shift nothing, yet its vacuum step lies 0.26 ± 0.05 V from that of the stack with no layer, for an unknown cause. So the zero of these shifts is unsure by about that much, and those from the blank were mostly more negative than the measured ones.", "threshold_shift_of_all_cells_V": {"mean": -0.407, "standard_error": 0.08, "cells": 128, "mean_from_the_stack_with_no_layer": -0.143}, "r2SCAN": {"vacuum_step_hafnia_less_silica_eV": -1.186, "slab_gap_eV": 4.344, "highest_filled_state_shares": {"O": 0.95, "Si": 0.03, "Hf": 0.0, "Al": 0.0, "Ca": 0.01}, "lowest_empty_state_shares": {"O": 0.43, "Si": 0.0, "Hf": 0.54, "Al": 0.01, "Ca": 0.01}, "threshold_shift_V": 0.418, "largest_force_left_eV_per_angstrom": 0.055, "dopants": {"Al": {"effective_coordination_number": 4.01, "oxygen_bond_angstrom": 1.779, "share_of_its_oxygens_on_Si": 0.14, "share_of_its_oxygens_on_Hf": 0.79}, "Ca": {"effective_coordination_number": 4.21, "oxygen_bond_angstrom": 2.317, "share_of_its_oxygens_on_Si": 0.38, "share_of_its_oxygens_on_Hf": 0.75}}, "Si_O_Si_bridges": 44, "oxygens_on_one_Si": 8, "O_O_bonds": 0}, "structure_from_the_learned_potentials": {"cell_angstrom": [10.5, 10.5, 29.0], "elements": "O Si Si O O Si Si O O Si O O O O O O Si Si O O O O O Si O O O O O Si O O Si Si Si O O O O O Si O Si O O Si O Si O O O O O O Si Si Si O Si O Si O O O O O Si Si Si O O O O O Hf O O O O O Hf O Hf O Hf O O O O Hf O O O O O Hf O Hf Hf O Hf O O Hf Hf O O O O Hf O O Hf O O Hf Hf O Hf Hf O Hf Hf O O O Hf O O O O Hf O Hf O O Hf Hf O O O O O O Al O O O Ca O Al Al Ca O O Al O O O Ca Ca O", "tags": "100010010110110111110011000011111010011100101100100110011100101100100111222212212121221211222221122221211212112212211212111111212112211222111111111111111111111111", "positions_angstrom": [[9.939, 3.474, 13.266], [0.858, 0.258, 6.844], [0.683, 7.931, 6.496], [0.767, 7.976, 8.126], [5.39, 1.836, 14.556], [5.648, 7.048, 6.751], [1.409, 3.101, 6.909], [4.844, 5.82, 13.122], [6.904, 7.275, 5.698], [4.972, 1.807, 10.489], [2.09, 1.706, 10.844], [8.52, 2.298, 8.372], [4.931, 2.678, 11.811], [6.188, 0.3, 12.349], [2.857, 6.079, 8.216], [2.823, 10.436, 12.756], [1.324, 7.228, 12.255], [6.556, 1.094, 13.715], [0.25, 8.522, 12.452], [2.003, 9.423, 10.432], [10.346, 3.455, 6.651], [1.143, 9.414, 5.962], [1.387, 4.265, 14.783], [9.453, 8.544, 11.425], [4.306, 6.373, 6.095], [8.108, 4.556, 7.15], [7.948, 8.412, 7.783], [8.141, 2.042, 5.898], [9.083, 6.99, 11.538], [7.628, 2.562, 9.672], [8.042, 4.688, 12.068], [1.542, 6.807, 10.664], [5.135, 6.724, 11.814], [8.178, 8.204, 6.162], [6.508, 9.439, 11.49], [1.36, 10.481, 8.367], [1.685, 6.778, 5.968], [4.087, 2.568, 9.327], [6.497, 9.328, 9.848], [2.659, 7.635, 13.048], [8.206, 0.493, 6.452], [6.148, 6.028, 7.899], [8.582, 3.212, 12.392], [6.993, 0.261, 7.547], [0.646, 5.911, 12.928], [2.754, 0.192, 11.16], [1.627, 2.932, 8.496], [8.802, 3.104, 6.975], [9.966, 9.141, 10.013], [5.395, 8.51, 7.48], [6.852, 3.969, 9.401], [8.655, 2.488, 10.957], [4.074, 6.535, 10.588], [9.749, 0.4, 6.966], [2.838, 5.842, 6.622], [2.57, 2.884, 9.782], [8.023, 5.926, 11.022], [6.516, 6.406, 11.023], [6.639, 9.308, 8.215], [1.596, 1.596, 6.276], [0.12, 4.82, 13.971], [2.412, 4.269, 6.336], [5.453, 8.344, 12.139], [6.462, 1.507, 9.919], [9.667, 7.594, 5.973], [8.064, 9.692, 5.457], [2.742, 5.955, 9.889], [0.899, 9.18, 9.217], [7.376, 5.182, 8.467], [8.475, 5.83, 9.456], [9.423, 5.417, 14.943], [2.504, 4.406, 10.396], [4.647, 6.611, 21.731], [4.317, 8.361, 23.542], [3.168, 10.111, 23.116], [7.125, 4.861, 23.496], [6.141, 4.921, 19.88], [9.57, 8.364, 23.54], [7.168, 10.115, 21.537], [3.396, 0.882, 19.652], [0.504, 1.362, 22.01], [1.766, 2.509, 17.835], [5.761, 4.861, 22.018], [8.642, 7.757, 19.692], [3.171, 3.111, 23.114], [1.873, 4.867, 23.492], [8.016, 5.497, 17.894], [7.174, 6.605, 21.535], [3.768, 3.701, 15.875], [6.816, 10.097, 19.215], [4.644, 3.111, 21.723], [4.643, 10.114, 21.732], [9.895, 6.615, 21.727], [1.872, 1.362, 23.482], [9.569, 4.867, 23.543], [1.955, 10.112, 19.429], [2.969, 8.744, 18.113], [8.424, 6.612, 23.12], [5.759, 1.364, 22.021], [9.567, 1.357, 23.538], [8.422, 3.112, 23.125], [10.176, 6.897, 17.841], [1.919, 3.115, 21.53], [2.808, 2.748, 19.515], [1.97, 4.278, 16.739], [7.174, 3.112, 21.538], [6.178, 1.356, 19.892], [9.895, 3.116, 21.734], [0.798, 1.343, 19.896], [9.594, 8.928, 18.115], [9.888, 10.112, 21.721], [7.128, 8.361, 23.488], [6.837, 6.768, 19.243], [1.919, 10.109, 21.529], [1.923, 6.611, 21.53], [6.624, 3.126, 19.07], [8.668, 6.717, 16.284], [4.313, 1.366, 23.542], [6.473, 9.155, 15.978], [3.171, 6.61, 23.118], [10.374, 3.947, 17.141], [4.812, 2.112, 16.596], [3.312, 6.681, 18.359], [2.589, 4.841, 18.794], [7.428, 8.37, 17.714], [0.644, 10.241, 17.836], [0.51, 4.866, 22.015], [5.842, 8.416, 19.906], [1.876, 8.364, 23.487], [7.244, 10.47, 14.701], [0.643, 8.346, 19.835], [8.422, 10.111, 23.118], [7.125, 1.366, 23.497], [10.255, 1.714, 18.04], [4.461, 8.832, 15.319], [4.315, 4.857, 23.537], [0.508, 8.365, 22.012], [5.757, 8.363, 22.018], [5.169, 6.603, 17.908], [6.698, 2.868, 17.057], [10.37, 5.093, 19.859], [5.966, 10.491, 17.404], [8.699, 0.139, 18.756], [2.726, 6.23, 16.579], [3.059, 9.115, 13.88], [9.726, 1.382, 16.187], [9.312, 8.626, 16.072], [7.709, 2.298, 13.452], [10.419, 10.174, 14.937], [4.259, 0.319, 10.566], [10.153, 6.822, 19.726], [3.14, 9.553, 16.496], [8.498, 3.114, 15.697], [3.474, 0.719, 16.651], [4.576, 2.956, 18.518], [9.443, 4.531, 18.491], [8.729, 2.948, 18.87], [6.899, 7.184, 15.455], [8.113, 9.302, 11.91], [3.956, 3.582, 13.445], [4.745, 6.327, 15.367], [1.952, 9.362, 15.222]]}, "structure_after_r2SCAN": {"cell_angstrom": [10.5, 10.5, 29.0], "elements": "O Si Si O O Si Si O O Si O O O O O O Si Si O O O O O Si O O O O O Si O O Si Si Si O O O O O Si O Si O O Si O Si O O O O O O Si Si Si O Si O Si O O O O O Si Si Si O O O O O Hf O O O O O Hf O Hf O Hf O O O O Hf O O O O O Hf O Hf Hf O Hf O O Hf Hf O O O O Hf O O Hf O O Hf Hf O Hf Hf O Hf Hf O O O Hf O O O O Hf O Hf O O Hf Hf O O O O O O Al O O O Ca O Al Al Ca O O Al O O O Ca Ca O", "tags": "100010010110110111110011000011111010011100101100100110011100101100100111222212212121221211222221122221211212112212211212111111212112211222111111111111111111111111", "positions_angstrom": [[10.09, 3.507, 13.043], [0.858, 0.258, 6.844], [0.683, 7.931, 6.496], [0.767, 7.976, 8.126], [5.458, 1.88, 14.353], [5.648, 7.048, 6.751], [1.409, 3.101, 6.909], [4.909, 5.827, 13.004], [6.904, 7.275, 5.698], [4.981, 1.818, 10.389], [2.123, 1.745, 10.815], [8.52, 2.298, 8.372], [4.952, 2.704, 11.692], [6.246, 0.366, 12.21], [2.857, 6.079, 8.216], [2.886, 10.484, 12.68], [1.42, 7.303, 12.12], [6.654, 1.177, 13.554], [0.312, 8.554, 12.399], [2.002, 9.45, 10.422], [10.346, 3.455, 6.651], [1.143, 9.414, 5.962], [1.632, 4.269, 14.482], [9.485, 8.55, 11.408], [4.306, 6.373, 6.095], [8.108, 4.556, 7.15], [7.948, 8.412, 7.783], [8.141, 2.042, 5.898], [9.166, 6.989, 11.508], [7.623, 2.563, 9.649], [8.069, 4.72, 12.001], [1.584, 6.884, 10.527], [5.168, 6.778, 11.738], [8.178, 8.204, 6.162], [6.544, 9.454, 11.453], [1.36, 10.481, 8.367], [1.685, 6.778, 5.968], [4.093, 2.59, 9.234], [6.514, 9.325, 9.83], [2.799, 7.676, 12.824], [8.206, 0.493, 6.452], [6.148, 6.028, 7.899], [8.672, 3.265, 12.277], [6.993, 0.261, 7.547], [0.805, 5.941, 12.727], [2.783, 0.23, 11.09], [1.627, 2.932, 8.496], [8.802, 3.104, 6.975], [9.964, 9.173, 9.998], [5.395, 8.51, 7.48], [6.852, 3.969, 9.401], [8.696, 2.491, 10.881], [4.134, 6.56, 10.503], [9.749, 0.4, 6.966], [2.838, 5.842, 6.622], [2.601, 2.919, 9.754], [8.066, 5.974, 10.984], [6.585, 6.524, 10.986], [6.639, 9.308, 8.215], [1.596, 1.596, 6.276], [0.315, 4.828, 13.748], [2.412, 4.269, 6.336], [5.439, 8.404, 12.106], [6.468, 1.498, 9.838], [9.667, 7.594, 5.973], [8.064, 9.692, 5.457], [2.783, 5.977, 9.854], [0.899, 9.18, 9.217], [7.376, 5.182, 8.467], [8.497, 5.837, 9.421], [9.635, 5.447, 14.705], [2.549, 4.435, 10.385], [4.918, 6.784, 21.353], [4.588, 8.534, 23.164], [3.439, 10.284, 22.738], [7.396, 5.034, 23.118], [6.402, 5.096, 19.522], [9.841, 8.537, 23.161], [7.439, 10.287, 21.158], [3.676, 1.056, 19.34], [0.775, 1.534, 21.632], [2.077, 2.658, 17.487], [6.032, 5.033, 21.64], [8.91, 7.937, 19.328], [3.442, 3.284, 22.736], [2.144, 5.039, 23.114], [8.258, 5.629, 17.52], [7.445, 6.778, 21.156], [4.015, 3.848, 15.637], [7.118, 10.252, 18.861], [4.915, 3.284, 21.345], [4.914, 10.287, 21.354], [10.166, 6.788, 21.348], [2.143, 1.534, 23.104], [9.84, 5.039, 23.164], [2.248, 10.285, 19.072], [3.244, 8.841, 17.868], [8.695, 6.784, 22.741], [6.03, 1.536, 21.643], [9.838, 1.53, 23.16], [8.693, 3.285, 22.746], [10.41, 7.02, 17.493], [2.19, 3.288, 21.152], [3.067, 2.913, 19.198], [2.22, 4.435, 16.454], [7.445, 3.285, 21.16], [6.485, 1.509, 19.524], [10.166, 3.288, 21.356], [1.07, 1.516, 19.526], [9.904, 9.083, 17.714], [10.16, 10.284, 21.343], [7.399, 8.534, 23.11], [7.121, 6.928, 18.888], [2.19, 10.281, 21.151], [2.194, 6.784, 21.152], [6.881, 3.289, 18.719], [8.911, 6.882, 15.926], [4.584, 1.539, 23.164], [6.627, 9.229, 15.7], [3.442, 6.783, 22.739], [10.661, 4.064, 16.829], [4.979, 2.175, 16.366], [3.588, 6.806, 18.106], [2.855, 4.976, 18.525], [7.712, 8.498, 17.339], [0.946, 10.398, 17.471], [0.781, 5.038, 21.637], [6.12, 8.575, 19.534], [2.146, 8.536, 23.108], [7.399, 10.561, 14.484], [0.907, 8.514, 19.465], [8.693, 10.284, 22.74], [7.396, 1.538, 23.119], [10.542, 1.872, 17.672], [4.65, 8.894, 15.066], [4.586, 5.03, 23.159], [0.779, 8.538, 21.633], [6.028, 8.535, 21.64], [5.433, 6.755, 17.57], [6.888, 2.934, 16.726], [10.612, 5.26, 19.496], [6.153, 10.6, 17.108], [8.987, 0.285, 18.349], [2.978, 6.377, 16.33], [3.272, 9.103, 13.695], [10.02, 1.523, 15.828], [9.63, 8.748, 15.693], [7.799, 2.385, 13.341], [10.762, 10.311, 14.581], [4.263, 0.333, 10.445], [10.41, 6.994, 19.364], [3.341, 9.606, 16.244], [8.695, 3.215, 15.476], [3.636, 0.773, 16.397], [4.84, 3.122, 18.233], [9.699, 4.701, 18.121], [8.977, 3.106, 18.458], [7.132, 7.294, 15.11], [8.13, 9.272, 11.892], [3.917, 3.66, 13.273], [5.052, 6.267, 15.221], [2.149, 9.304, 15.024]]}, "run_times": ["melt and quench of 2 cells with the learned potential PET-MAD, 64 runs (162 atoms): 1,917 to 4,628 s each on 4 vCPUs (AMD EPYC, Intel Xeon).", "r²SCAN relaxation, 128 runs (162 atoms): 103 to 1,247 s each on 16 vCPUs (AMD EPYC, Intel Xeon).", "HSE06 single point, 4 runs (162 atoms): 404 to 486 s each on 16 vCPUs (AMD EPYC)."]}